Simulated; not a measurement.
{"formula": "Ba2CuP2", "space_group": "C2/m", "property": "relaxed structure and formation energy", "method": {"name": "r²SCAN+rVV10", "program": "dft"}, "notes": ["A learned potential took the relaxation's first steps, and DFT finished it. No distortion of lower symmetry was looked for, except any that an order of spins or orbitals brings, so the crystal may be unstable against one.", "The hull is built from a list of measured and predicted phases of these elements, in the same method. Most of those were relaxed by a learned potential and then loosely by DFT, which in a few left the potential's cell as it was.", "In our tests the cohesive energies of 22 transition metals missed by 0.4 eV per atom on average, and a compound carries its elements' errors in proportion.", "A label such as Ba1 counts that element's sites, in the structure's order.", "The formation energy is relative to bcc Ba, fcc Cu and black P (measured enthalpies usually start from red P or else from white P, which lies higher).", "Our list of phases has no other structure of this formula, so none was compared."], "caution": "Some of these results are doubtful; see the notes after them.", "structure": {"cell": {"a": 11.561, "b": 4.235, "c": 10.975, "beta": 107.37}, "sites": [["Ba", "4i", 0.0891, 0, 0.4069], ["Ba", "4i", 0.2991, 0, 0.8548], ["Cu", "4i", 0.4296, 0, 0.1702], ["P", "4i", 0.0374, 0, 0.9141], ["P", "4i", 0.3567, 0, 0.347]], "relaxed_in": "r²SCAN+rVV10", "before_relaxation": {"source": "a calculated one from the Alexandria database", "space_group": "C2/m", "cell": {"a": 11.695, "b": 4.29, "c": 11.093, "beta": 107.63}, "sites": [["Ba", "4i", 0.0896, 0, 0.4066], ["Ba", "4i", 0.2976, 0, 0.8549], ["Cu", "4i", 0.4304, 0, 0.1708], ["P", "4i", 0.0364, 0, 0.9144], ["P", "4i", 0.3574, 0, 0.347]]}}, "values": {"formation_energy_eV_per_atom": -1.009, "energy_above_hull_meV_per_atom": 27, "cohesive_energy_eV_per_atom": 4.14, "band_gap_eV": 0.0, "states_at_fermi_level_per_eV_per_atom": 0.02, "unenhanced_sommerfeld_coefficient_mJ_per_K2_per_mol_of_atoms": 0.06, "density_g_per_cm3": 5.18, "volume_Å3_per_atom": 25.64, "magnetic_order": "none", "dimensions_of_bonding": 3, "is_polar": false, "nearest_neighbours_Å": {"P–P": 2.3, "Cu–P": 2.34, "Ba–P": 3.2, "Ba–Ba": 3.31}, "neighbours": {"Ba1": "1 Ba at 3.31 Å, 6 P at 3.33 to 3.39 Å and 2 Cu at 3.43 Å [distorted BaP₆ trigonal prism]", "Ba2": "7 P at 3.20 to 3.41 Å and 4 Cu (1 at 3.23, 2 at 3.33 and 1 at 3.34 Å)", "Cu": "3 P (1 at 2.34 and 2 at 2.39 Å) and 6 Ba at 3.23 to 3.43 Å [CuP₃ trigonal plane]", "P1": "1 P at 2.30 Å, 2 Cu at 2.39 Å and 6 Ba at 3.28 to 3.41 Å", "P2": "1 Cu at 2.34 Å and 7 Ba at 3.20 to 3.35 Å"}, "lowest_mixture_of_other_formulas": [{"formula": "BaCuP", "space_group": "P6_3/mmc", "share_of_atoms": 0.6, "formation_energy_eV_per_atom": -0.897, "structure_is_from": "the Materials Project"}, {"formula": "Ba5P4", "space_group": "Cmce", "share_of_atoms": 0.225, "formation_energy_eV_per_atom": -1.291, "structure_is_from": "the Materials Project"}, {"formula": "Ba3P4", "space_group": "Fdd2", "share_of_atoms": 0.175, "formation_energy_eV_per_atom": -1.186, "structure_is_from": "the Materials Project"}], "energy_above_that_mixture_meV_per_atom": 27}, "notes_on_the_results": {"notes": ["The states at the Fermi level are averaged over about 0.1 eV. Its bands overlap so little that this average may be what gives it most of them, so they and the Sommerfeld coefficient are only rough.", "Through its 6 P, Ba1 shares faces with 2 Ba, edges with 9 Ba and 2 Cu, and corners with 10 Ba (Ba–P–Ba 134 to 155°) and 3 Cu. Through its 7 P, Ba2 shares faces with 4 Ba, edges with 7 Ba and 4 Cu, and corners with 10 Ba and 4 Cu. Through its 3 P, Cu shares edges with 6 Ba, and corners with 7 Ba and 2 Cu (Cu–P–Cu 125°).", "The relaxed crystal is itself among the listed phases, one from Alexandria.", "No moments survive from a start with parallel spins.", "Any gap is under 0.05 eV, as the valence and conduction bands touch or nearly do.", "Its bands, in r²SCAN+rVV10, touch or overlap only slightly, and that functional can close a real gap."], "on_the_method": {"known_error": "On compounds with a large volume per atom in our tests, it missed measured formation enthalpies by 0.06 eV per atom and volumes by 1.7% on average. Its competing phases and elements may have used any of our builds. Put on one zero, their energies agreed within 0.13 meV per atom in nine of ten, but about one magnetic run in fifty ended in another state."}}, "run_times": {"relaxation_and_ground_state": ["The learned potential PET-MAD, first guess at the structure, which DFT may not use (10 atoms): 12 s on 4 vCPUs (AMD EPYC).", "r²SCAN+rVV10 single point, 2 runs (10 atoms): 14 s (36 k-points, spin-polarised) and 15 s (120 k-points, light settings) on 4 vCPUs (AMD EPYC).", "r²SCAN+rVV10 single point, 2 runs (10 atoms): 8 s (120 k-points, spin-polarised, light settings) and 11 s (384 k-points) on 16 vCPUs (AMD EPYC).", "r²SCAN+rVV10 relaxation, 2 runs (10 atoms): 9 s (160 k-points, 2 steps) and 13 s (100 k-points, 6 steps) on 16 vCPUs (AMD EPYC).", "r²SCAN+rVV10 single point with band energies, 3 runs (10 atoms, 180 k-points): from 6 s (bands at 11 k-points) to 13 s (bands at 283 k-points) on 16 vCPUs, summing to 27 s.", "Together these used 21 vCPU-minutes."]}}